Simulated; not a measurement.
{"formula": "Cs2RuBr6", "space_group": "Fm-3m", "property": "electric field gradients and quadrupole couplings", "method": {"name": "r²SCAN+rVV10", "program": "dft", "known_error": "In our tests on 74 crystals, none a known magnet or with a U, 83 quadrupole couplings lay typically 10% from the measured ones, but small ones can be far off, and in four salts with nearly degenerate d orbitals Fe's Mössbauer splittings were mostly 1.6 to 3 times too large."}, "notes": ["The gradients are for atoms at rest. Vzz is the tensor's principal value of largest size. A coupling is the size of eQVzz/h, for the isotope's tabulated quadrupole moment Q (Stone, IAEA, INDC(NDS)-0833, 2021).", "The gradients are those of the magnetic state, whose order, uneven filling of the orbitals or slight distortion can give a site a gradient or an asymmetry that the structure's symmetry forbids. Where it makes a site's atoms differ, the largest is given. An NQR line leaves out the hyperfine field of that order, which would split it.", "The remaining notes are on the crystal's structure and ground state.", "Without a U, the gap in r²SCAN+rVV10 of a compound with moments on an open d shell can be several times too narrow.", "r²SCAN+rVV10 can choose the wrong magnetic order, or give one to a crystal that really has none."], "caution": "The crystal's structure or ground state is in some doubt; see the notes after the results.", "values": {"sites": {"Cs": {"Vzz_1e21_V_per_m2": -1.26, "asymmetry": 0.54, "isotope": "133Cs", "quadrupole_coupling_size_MHz": 0.104, "highest_NQR_line_MHz": 0.022}, "Ru": {"Vzz_1e21_V_per_m2": 20.6, "asymmetry": 0.01, "isotope": "101Ru", "quadrupole_coupling_size_MHz": 229, "highest_NQR_line_MHz": 68.7}, "Br": {"Vzz_1e21_V_per_m2": 38.2, "asymmetry": 0.26, "Vzz_axis": "along ⟨100⟩ (towards a neighbouring Ru)", "isotope": "79Br", "quadrupole_coupling_size_MHz": 285, "highest_NQR_line_MHz": 144}}}, "structure": {"cell": {"a": 10.572}, "sites": [["Cs", "8c", 0.25, 0.25, 0.25], ["Ru", "4a", 0, 0, 0], ["Br", "24e", 0.2365, 0, 0]], "relaxed_in": "r²SCAN+rVV10", "starting_structure": "a calculated one, made by putting other elements into a structure from the Materials Project or the Crystallography Open Database and relaxing it with the learned potential PET-OMat"}, "ground_state": {"method": "r²SCAN+rVV10", "program": "dft", "energy_above_hull_meV_per_atom": 0, "magnetic_order": "antiferromagnetic"}, "notes_on_the_results": {"notes": ["By Löwdin's projections, Br's p orbital along the axis of Vzz holds 1.57 electrons, and the two across it 1.85 each on average. These counts move charge from anions to cations, so they compare only between sites with like neighbours, and to about 0.03 electron. In our tests such counts followed large changes of a gradient, but not always those of about 10%.", "The remaining notes are on the crystal's structure and ground state.", "A distortion to a lower symmetry strains the crystal by up to 1.3% and shifts atoms by up to 0.02 Å, which is averaged out in the structure that is given.", "The ground state leaves out spin–orbit coupling, which is strong on Ru, and can change or remove the moments, and with them the order and any gap."]}, "run_times": {"this_property": ["r²SCAN+rVV10 single point with electric field gradients (18 atoms, 64 k-points, spin-polarised): 47 s on 16 vCPUs (AMD EPYC).", "r²SCAN+rVV10 single point (18 atoms, 64 k-points, spin-polarised): 44 s on 16 vCPUs (AMD EPYC).", "Together these used 24 vCPU-minutes."]}}